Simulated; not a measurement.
{"formula": "La4Co3Ge8", "space_group": "Pmm2", "property": "relaxed structure and formation energy", "method": {"name": "r²SCAN", "program": "dft", "known_error": "On magnetic metals in our tests, it missed measured formation enthalpies by 0.08 eV per atom and volumes by 2% on average. Its competing phases and elements may have used any of our builds. Put on one zero, their energies agreed within 0.13 meV per atom in nine of ten, but about one magnetic run in fifty ended in another state."}, "notes": ["A learned potential took the relaxation's first steps, and DFT finished it. No distortion of lower symmetry was looked for, except any that an order of spins or orbitals brings, so the crystal may be unstable against one.", "The hull is built from a list of measured and predicted phases of these elements, in the same method. Most of those were relaxed by a learned potential and then loosely by DFT, which in a few left the potential's cell as it was.", "In our tests the cohesive energies of 22 transition metals missed by 0.4 eV per atom on average, and a compound carries its elements' errors in proportion.", "The states at the Fermi level are averaged over about 0.1 eV.", "A label such as La1 counts that element's sites, in the structure's order.", "The formation energy is relative to double hcp La, ferromagnetic fcc Co (lower in r²SCAN than its usual form) and diamond Ge.", "Our list of phases has no other structure of this formula, so none was compared.", "r²SCAN puts the magnetic metals Cr, Fe and Co too low in energy beside many of their compounds, so one that has been made can seem unstable, most of all where that element is among its competing phases. In our tests, the formation energies of CoSb, Co₂P, Zr₂Co, HfCo₂, FeGe, FeSi and Cr₃Si lay about 0.1 to 0.2 eV per atom above measured ones, but those of Pt's alloys with Cr or Fe (CrPt₃, FePt, FePt₃ and Fe₃Pt) lay about as far below.", "r²SCAN can give a metal moments that are too large, or that the real one lacks, and can choose the wrong order."], "values": {"formation_energy_eV_per_atom": -0.655, "energy_above_hull_meV_per_atom": 26, "cohesive_energy_eV_per_atom": 4.72, "band_gap_eV": 0.0, "states_at_fermi_level_per_eV_per_atom": 0.49, "unenhanced_sommerfeld_coefficient_mJ_per_K2_per_mol_of_atoms": 1.16, "density_g_per_cm3": 7.1, "volume_Å3_per_atom": 20.49, "magnetic_order": "antiferromagnetic", "kind_of_order_is_decided_in_this_method": true, "net_moment_μB_per_formula_unit": 0.0, "dimensions_of_bonding": 3, "is_polar": true, "nearest_neighbours_Å": {"Co–Ge": 2.32, "Ge–Ge": 2.58, "La–Ge": 3.16}, "neighbours": {"La1": "10 Ge at 3.16 to 3.43 Å", "La2, La3 and La4": "10 Ge at 3.17 to 3.39 Å and 4 Co at 3.25 to 3.32 Å", "Co1, Co2 and Co3": "5 Ge at 2.32 to 2.45 Å and 4 La at 3.25 to 3.32 Å", "Ge1, Ge4 and Ge6": "1 Co at 2.32 to 2.39 Å, 2 Ge at 2.58 to 2.60 Å and 6 La at 3.17 to 3.43 Å", "Ge2 and Ge7": "4 Co at 2.38 to 2.45 Å, 4 Ge at 3.01 Å and 4 La at 3.17 to 3.22 Å", "Ge3 and Ge5": "2 Co at 2.36 to 2.43 Å (125 to 126° apart), 4 Ge at 3.01 Å and 4 La at 3.16 to 3.29 Å", "Ge8": "2 Ge at 2.58 Å (108° apart) and 6 La (4 at 3.22 and 2 at 3.39 Å)"}, "shortest_distances_of_other_pairs_Å": {"Co–Co": 3.78}, "lowest_mixture_of_other_formulas": [{"formula": "LaCoGe2", "space_group": "Cmcm", "share_of_atoms": 0.711, "formation_energy_eV_per_atom": -0.655, "structure_is_from": "the Materials Project"}, {"formula": "La3Ge5", "space_group": "Fdd2", "share_of_atoms": 0.178, "formation_energy_eV_per_atom": -0.855, "structure_is_from": "the Materials Project"}, {"formula": "LaCoGe3", "space_group": "I4mm", "share_of_atoms": 0.111, "formation_energy_eV_per_atom": -0.569, "structure_is_from": "the Materials Project"}], "energy_above_that_mixture_meV_per_atom": 26}, "structure": {"cell": {"a": 4.194, "b": 4.315, "c": 16.984}, "sites": [["La", "1a", 0, 0, 0], ["La", "1b", 0, 0.5, 0.4969], ["La", "1c", 0.5, 0, 0.778], ["La", "1d", 0.5, 0.5, 0.2851], ["Co", "1a", 0, 0, 0.2031], ["Co", "1b", 0, 0.5, 0.7053], ["Co", "1c", 0.5, 0, 0.5709], ["Ge", "1a", 0, 0, 0.3439], ["Ge", "1a", 0, 0, 0.637], ["Ge", "1b", 0, 0.5, 0.1379], ["Ge", "1b", 0, 0.5, 0.8428], ["Ge", "1c", 0.5, 0, 0.1388], ["Ge", "1c", 0.5, 0, 0.4345], ["Ge", "1d", 0.5, 0.5, 0.6369], ["Ge", "1d", 0.5, 0.5, 0.9318]], "relaxed_in": "r²SCAN", "before_relaxation": {"source": "a guess, made by putting other elements into another crystal's structure, and relaxing or resizing it with learned potentials", "space_group": "Pmm2", "cell": {"a": 4.234, "b": 4.306, "c": 16.795}, "sites": [["La", "1a", 0, 0, 0], ["La", "1b", 0, 0.5, 0.4966], ["La", "1c", 0.5, 0, 0.7795], ["La", "1d", 0.5, 0.5, 0.2845], ["Co", "1a", 0, 0, 0.2032], ["Co", "1b", 0, 0.5, 0.7027], ["Co", "1c", 0.5, 0, 0.5707], ["Ge", "1a", 0, 0, 0.3422], ["Ge", "1a", 0, 0, 0.637], ["Ge", "1b", 0, 0.5, 0.137], ["Ge", "1b", 0, 0.5, 0.8404], ["Ge", "1c", 0.5, 0, 0.1391], ["Ge", "1c", 0.5, 0, 0.4341], ["Ge", "1d", 0.5, 0.5, 0.6376], ["Ge", "1d", 0.5, 0.5, 0.9321]]}}, "notes_on_the_results": {"notes": ["The relaxed crystal is itself among the listed phases, one built by analogy with a form of Nd₄Co₃Ge₈."]}, "run_times": {"relaxation_and_ground_state": ["The learned potential PET-OMat, first guess at the structure, which DFT may not use (15 atoms): 8 s on 4 vCPUs (AMD EPYC).", "r²SCAN single point, 3 runs (15 atoms): from 30 s (112 k-points, light settings) to 44 s (32 k-points, spin-polarised) on 4 vCPUs (AMD EPYC), summing to 1.9 min.", "r²SCAN single point, 14 runs (spin-polarised): from 16 s (15 atoms, 112 k-points, light settings) to 2.4 min (30 atoms, 144 k-points) on 16 vCPUs (AMD EPYC), summing to 14 min.", "r²SCAN relaxation, 4 runs (spin-polarised): from 34 s (15 atoms, 140 k-points, 5 steps) to 2.9 min (30 atoms, 80 k-points, 6 steps) on 16 vCPUs (AMD EPYC), summing to 7.0 min.", "r²SCAN single point with band energies (30 atoms, 144 k-points, bands at 77 k-points, spin-polarised): 4.2 min on 16 vCPUs (AMD EPYC).", "Together these used 6.8 vCPU-hours."]}}